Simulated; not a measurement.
{"formula": "Co7Ge3", "space_group": "C2/m", "property": "relaxed structure and formation energy", "method": {"name": "r²SCAN", "program": "dft", "known_error": "On magnetic metals in our tests, it missed measured formation enthalpies by 0.08 eV per atom and volumes by 2% on average. Its competing phases and elements may have used one too. Put on one zero, their energies agreed within 0.13 meV per atom in nine of ten, but about one magnetic run in fifty ended in another state."}, "notes": ["A learned potential took the relaxation's first steps, and DFT finished it. No distortion of lower symmetry was looked for, except any that an order of spins or orbitals brings, so the crystal may be unstable against one.", "The hull is built from a list of measured and predicted phases of these elements, in the same method. Most of those were relaxed by a learned potential and then loosely by DFT, which in a few left the potential's cell as it was.", "In our tests the cohesive energies of 22 transition metals missed by 0.4 eV per atom on average, and a compound carries its elements' errors in proportion.", "The states at the Fermi level are averaged over about 0.1 eV.", "A label such as Co1 counts that element's sites, in the structure's order.", "The formation energy is relative to ferromagnetic fcc Co (lower in r²SCAN than its usual form) and diamond Ge.", "Our list of phases has no other structure of this formula, so none was compared.", "r²SCAN puts the magnetic metals Cr, Fe and Co too low in energy beside many of their compounds, so one that has been made can seem unstable, most of all where that element is among its competing phases. In our tests, the formation energies of CoSb, Co₂P, Zr₂Co, HfCo₂, FeGe, FeSi and Cr₃Si lay about 0.1 to 0.2 eV per atom above measured ones, but those of Pt's alloys with Cr or Fe (CrPt₃, FePt, FePt₃ and Fe₃Pt) lay about as far below.", "r²SCAN can give a metal moments that are too large, or that the real one lacks, and can choose the wrong order."], "caution": "Some of these results are doubtful; see the notes after them.", "structure": {"cell": {"a": 12.252, "b": 3.97, "c": 4.954, "beta": 107.05}, "sites": [["Co", "2a", 0, 0, 0], ["Co", "4i", 0.1991, 0, 0.7832], ["Co", "4i", 0.4014, 0, 0.1047], ["Co", "4i", 0.3972, 0, 0.6022], ["Ge", "2c", 0, 0, 0.5], ["Ge", "4i", 0.1994, 0, 0.268]], "relaxed_in": "r²SCAN", "before_relaxation": {"source": "a calculated one from the Alexandria database", "space_group": "C2/m", "cell": {"a": 12.624, "b": 3.803, "c": 4.985, "beta": 105.8}, "sites": [["Co", "2a", 0, 0, 0], ["Co", "4i", 0.206, 0, 0.642], ["Co", "4i", 0.3836, 0, 0.1294], ["Co", "4i", 0.4147, 0, 0.6513], ["Ge", "2c", 0, 0, 0.5], ["Ge", "4i", 0.1919, 0, 0.1576]]}}, "values": {"formation_energy_eV_per_atom": 0.012, "energy_above_hull_meV_per_atom": 75, "cohesive_energy_eV_per_atom": 4.46, "band_gap_eV": 0.0, "states_at_fermi_level_per_eV_per_atom": 0.51, "unenhanced_sommerfeld_coefficient_mJ_per_K2_per_mol_of_atoms": 1.2, "density_g_per_cm3": 9.09, "volume_Å3_per_atom": 11.52, "magnetic_order": "ferromagnetic", "kind_of_order_is_decided_in_this_method": true, "net_moment_μB_per_formula_unit": 9.97, "dimensions_of_bonding": 3, "is_polar": false, "nearest_neighbours_Å": {"Co–Ge": 2.39, "Co–Co": 2.46}, "neighbours": {"Co1": "4 Ge (2 at 2.41 and 2 at 2.48 Å) and 8 Co (4 at 2.46 and 4 at 2.82 Å)", "Co2": "5 Ge at 2.39 to 2.55 Å and 6 Co at 2.48 to 2.82 Å", "Co3": "9 Co (8 at 2.46 to 2.52 and 1 at 2.90 Å) and 5 Ge (2 at 2.75, 2 at 2.80 and 1 at 2.82 Å)", "Co4": "8 Co at 2.47 to 2.82 Å and 5 Ge (2 at 2.48, 2 at 2.49 and 1 at 2.50 Å)", "Ge1": "12 Co (2 at 2.43, 6 at 2.48 and 4 at 2.80 Å)", "Ge2": "11 Co at 2.39 to 2.82 Å"}, "shortest_distances_of_other_pairs_Å": {"Ge–Ge": 2.99}, "lowest_mixture_of_other_formulas": [{"formula": "CoGe", "space_group": "Pnma", "share_of_atoms": 0.6, "formation_energy_eV_per_atom": -0.104, "structure_is_by_analogy": true}, {"formula": "Co", "share_of_atoms": 0.4}], "energy_above_that_mixture_meV_per_atom": 75}, "notes_on_the_results": {"notes": ["The crystal's relaxation moved far from the starting structure."]}, "run_times": {"relaxation_and_ground_state": ["The learned potential PET-OMat, first guess at the structure, which DFT may not use (10 atoms): 12 s on 4 vCPUs (AMD EPYC).", "r²SCAN single point, 22 runs: from 17 s (10 atoms, 100 k-points, spin-polarised) to 3.8 min (20 atoms, 240 k-points, spin-polarised, light settings) on 4 vCPUs, summing to 36 min.", "r²SCAN single point, 5 runs (spin-polarised, light settings): from 9 s (10 atoms, 432 k-points) to 1.7 min (20 atoms, 216 k-points) on 16 vCPUs, summing to 2.7 min.", "r²SCAN relaxation, 2 runs (10 atoms, 360 k-points, spin-polarised): 90 s (2 steps) and 2.4 min (12 steps) on 4 vCPUs (Intel Xeon).", "r²SCAN relaxation, 4 runs (spin-polarised): from 4 s (10 atoms, 360 k-points, 5 steps) to 5 s (20 atoms, 168 k-points, 6 steps) on one H100 GPU, summing to 19 s.", "r²SCAN relaxation, 3 runs (spin-polarised): from 37 s (20 atoms, 168 k-points, 6 steps) to 2.2 min (40 atoms, 96 k-points, 8 steps) on 16 vCPUs (AMD EPYC), summing to 3.6 min.", "r²SCAN single point, 4 runs (10 atoms, 392 k-points, spin-polarised, light settings): 2.2 to 5.8 min each on 4 vCPUs (Intel Xeon), summing to 13 min.", "r²SCAN single point, 5 runs (spin-polarised, light settings): from 63 s (10 atoms, 392 k-points) to 7.3 min (20 atoms, 240 k-points) on one H100 GPU, summing to 20 min.", "r²SCAN single point, 7 runs (spin-polarised, light settings): from 1.7 min (10 atoms, 392 k-points) to 4.9 min (20 atoms, 225 k-points) on 16 vCPUs (AMD EPYC), summing to 20 min.", "r²SCAN single point, 8 runs (20 atoms, spin-polarised, light settings): from 4.7 min to 13 min (both of those: 196 k-points) on 32 vCPUs, summing to 56 min.", "r²SCAN single point, with its SCF unconverged, 11 runs (spin-polarised, light settings): from 6.1 min (10 atoms, 392 k-points) to 36 min (20 atoms, 196 k-points) on 4 vCPUs, summing to 3.2 h.", "r²SCAN single point, with its SCF unconverged, 2 runs (20 atoms, spin-polarised, light settings): 2.8 min (240 k-points) and 5.4 min (216 k-points) on 16 vCPUs (AMD EPYC).", "r²SCAN single point with band energies, 2 runs (10 atoms, 800 k-points, bands at 262 k-points, spin-polarised): 25 to 31 s each on 16 vCPUs (AMD EPYC).", "Together these used 56 vCPU-hours and 21 min of an H100."]}}